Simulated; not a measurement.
{"formula": "Sc3AgS", "space_group": "Pnma", "property": "plasma frequency and Fermi velocity", "method": {"name": "r²SCAN", "program": "The DFT code and BoltzTraP2 26.3.1", "known_error": "In our tests on 28 metals, its plasma frequencies missed the measured ones by 13% in the median and were mostly too high, most of all in the magnets Fe and FeSn, at 1.7 and 2.6 times the measured."}, "notes": ["BoltzTraP2 interpolated the bands from 243 irreducible k-points. The sums over the Fermi surface are at 300 K, without spin–orbit coupling. The plasma frequency is Drude's, unscreened. All electrons are taken to have one mean free path λ, which isn't calculated. Correlations that make electrons heavier are left out."], "structure": {"cell": {"a": 8.381, "b": 3.574, "c": 13.711}, "sites": [["Sc", "4c", 0.0221, 0.25, 0.1093], ["Sc", "4c", 0.1623, 0.25, 0.5346], ["Sc", "4c", 0.3069, 0.25, 0.784], ["Ag", "4c", 0.4199, 0.25, 0.1841], ["S", "4c", 0.1723, 0.25, 0.9486]], "relaxed_in": "r²SCAN", "starting_structure": "a calculated one from the Alexandria database"}, "values": {"plasma_frequency_eV": 1.95, "rms_fermi_velocity_1e5_m_per_s": 2.23, "resistivity_times_mean_free_path_1e-16_ohm_m2": 31.1, "lowest_plasma_frequency_eV": 0.99, "highest_plasma_frequency_eV": 2.84, "resistivity_times_mean_free_path_along_best_axis_1e-16_ohm_m2": 16.1, "resistivity_times_mean_free_path_along_worst_axis_1e-16_ohm_m2": 94.3}, "ground_state": {"method": "r²SCAN", "program": "dft", "energy_above_hull_meV_per_atom": 27, "magnetic_order": "none"}, "notes_on_the_results": {"notes": ["The plasma frequency is 2.84 eV along b, 1.56 along a and 0.99 along c, with a root mean square of 1.95. On their own k-mesh, these sums have 0.60 states per eV and atom at the Fermi level.", "The resistivity times λ is 16.1 × 10⁻¹⁶ Ω m² along b, 42.6 along a and 94.3 along c, with a harmonic mean of 31.1."]}, "run_times": {"this_property": ["r²SCAN single point with band energies, 5 runs (20 atoms, 165 k-points): from 22 s (bands at 48 k-points) to 43 s (bands at 320 k-points) on 16 vCPUs (AMD EPYC), summing to 2.8 min.", "BoltzTraP2, band interpolation and Boltzmann transport, 3 runs (20 atoms, 14 bands): from 3 s (106 irreducible k-points) to 4 s (243 irreducible k-points) on 4 vCPUs (Intel Xeon), summing to 11 s.", "Together these used 45 vCPU-minutes."]}}